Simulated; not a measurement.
{"formula": "CdZn(SCN)4", "space_group": "I-4", "property": "electric field gradients and quadrupole couplings", "method": {"name": "r²SCAN", "program": "dft", "known_error": "In our tests on 74 crystals, 83 quadrupole couplings of various elements lay typically 10% from the measured ones, and within 25% four times in five, though small ones can be far off."}, "notes": ["The gradients are for atoms at rest. Vzz is the tensor's principal value of largest size. A coupling is the size of eQVzz/h, for the isotope's tabulated quadrupole moment Q (Stone, IAEA, INDC(NDS)-0833, 2021).", "The remaining notes are on the crystal's structure and ground state.", "The gap in r²SCAN is typically 20 to 30% too narrow, by our tests."], "values": {"sites": {"Cd": {"Vzz_1e21_V_per_m2": 4.0, "asymmetry": 0.0}, "Zn": {"Vzz_1e21_V_per_m2": 1.09, "asymmetry": 0.0, "isotope": "67Zn", "quadrupole_coupling_size_MHz": 3.23, "highest_NQR_line_MHz": 0.968}, "C": {"Vzz_1e21_V_per_m2": -3.18, "asymmetry": 0.03}, "N": {"Vzz_1e21_V_per_m2": -2.55, "asymmetry": 0.64, "Vzz_axis": "towards a neighbouring C", "isotope": "14N", "quadrupole_coupling_size_MHz": 1.26, "highest_NQR_line_MHz": 1.14}, "S": {"Vzz_1e21_V_per_m2": 20.9, "asymmetry": 0.51, "isotope": "33S", "quadrupole_coupling_size_MHz": 35.0, "highest_NQR_line_MHz": 18.3}}}, "structure": {"cell": {"a": 11.115, "c": 4.548}, "sites": [["Cd", "2a", 0, 0, 0], ["Zn", "2c", 0, 0.5, 0.25], ["C", "8g", 0.0734, 0.2753, 0.8849], ["N", "8g", 0.0441, 0.3611, 0.0131], ["S", "8g", 0.1178, 0.1571, 0.6993]], "relaxed_in": "r²SCAN", "starting_structure": "a calculated one from the Materials Project"}, "ground_state": {"method": "r²SCAN", "program": "dft", "energy_above_hull_meV_per_atom": 271, "magnetic_order": "none"}, "notes_on_the_results": {"notes": ["By Löwdin's projections, N's p orbital along the axis of Vzz holds 1.48 electrons, and the two across it 1.26 each on average. These counts move charge from anions to cations, so they compare only between sites with like neighbours, and to about 0.03 electron. In our tests such counts followed large changes of a gradient, but not always those of about 10%."]}, "run_times": {"this_property": ["r²SCAN single point with electric field gradients (14 atoms, 160 k-points): 20 s on 4 vCPUs (AMD EPYC).", "r²SCAN single point (14 atoms, 160 k-points): 22 s on 4 vCPUs (AMD EPYC).", "Together these used 2.8 vCPU-minutes."]}}